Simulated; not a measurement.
{"formula": "Zr5Ga2Al", "space_group": "I4/mcm", "property": "plasma frequency and Fermi velocity", "method": {"name": "r²SCAN", "program": "The DFT code and BoltzTraP2 26.3.1", "known_error": "In our tests on 28 metals, its plasma frequencies missed the measured ones by 13% in the median and were mostly too high, most of all in the magnets Fe and FeSn, at 1.7 and 2.6 times the measured."}, "notes": ["BoltzTraP2 interpolated the bands from 452 irreducible k-points. The sums over the Fermi surface are at 300 K, without spin–orbit coupling. The plasma frequency is Drude's, unscreened. All electrons are taken to have one mean free path λ, which isn't calculated. Correlations that make electrons heavier are left out.", "These are the figures of the magnetic order that is given, and can change much with that order.", "The remaining notes are on the crystal's structure and ground state.", "r²SCAN can give a metal moments that are too large, or that the real one lacks, and can choose the wrong order."], "structure": {"cell": {"a": 7.235, "c": 12.665}, "sites": [["Zr", "4c", 0, 0, 0], ["Zr", "16l", 0.168, 0.668, 0.1499], ["Ga", "8h", 0.3718, 0.8718, 0], ["Al", "4a", 0, 0, 0.25]], "relaxed_in": "r²SCAN", "starting_structure": "a calculated one from the Alexandria database"}, "values": {"plasma_frequency_eV": 2.44, "rms_fermi_velocity_1e5_m_per_s": 2.54, "resistivity_times_mean_free_path_1e-16_ohm_m2": 23.8, "lowest_plasma_frequency_eV": 2.4, "highest_plasma_frequency_eV": 2.47, "resistivity_times_mean_free_path_along_best_axis_1e-16_ohm_m2": 23.1, "resistivity_times_mean_free_path_along_worst_axis_1e-16_ohm_m2": 25.4, "spin_polarisation_of_current_percent": 35}, "ground_state": {"method": "r²SCAN", "program": "dft", "energy_above_hull_meV_per_atom": 53, "magnetic_order": "ferromagnetic"}, "notes_on_the_results": {"notes": ["The plasma frequency is 2.47 eV in the ab plane and 2.40 along c, with a root mean square of 2.44.", "The resistivity times λ is 23.1 × 10⁻¹⁶ Ω m² in the ab plane and 25.4 along c, with a harmonic mean of 23.8.", "The mean plasma frequency is 2.01 eV for the majority spin and 1.40 eV for the minority spin, which add in squares. In these sums the two spins have 0.29 and 0.44 states per eV and atom, with root-mean-square velocities of 3.32 and 1.86 × 10⁵ m/s. With one relaxation time, the current's spin polarisation is 35%, in favour of the majority spin."]}, "run_times": {"this_property": ["r²SCAN single point with band energies, 7 runs (16 atoms, 256 k-points, spin-polarised): from 33 s (bands at 180 k-points) to 4.6 min (bands at 320 k-points) on 16 vCPUs, summing to 11 min.", "BoltzTraP2, band interpolation and Boltzmann transport, 4 runs (16 atoms, 22 bands): from 8 s (30 irreducible k-points) to 11 s (452 irreducible k-points) on 4 vCPUs (AMD EPYC), summing to 37 s.", "Together these used 2.9 vCPU-hours."]}}